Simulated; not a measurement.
{"formula": "RbNa2SbF6", "space_group": "R3", "property": "orbital make-up of the electronic states", "method": {"name": "r²SCAN, with Löwdin's projections of the states", "program": "our DFT code", "known_error": "In our tests on 61 crystals, our DFT code and VASP agreed within 0.05 eV on a centre and 1 point on a share nine times in ten, but another choice of orbitals often changes a share by 10 to 60% of itself, and typically moves a centre by 0.1 eV, or by 0.3 for an early metal's d and 0.7 for a metal's p."}, "notes": ["Our DFT code projects the states on free atoms' orbitals, made orthogonal by Löwdin's method, and our own script averages over energy, so counts and shares are approximate.", "A shell's centre is the mean energy of the middle 80% of its filled states, over all its element's atoms, and its marks are the means around their 10% and 90% points. Its count includes its share of the bonds, so a formally empty shell has one too.", "What a shell has below the lowest energy that is counted, as in the 2s bands of N, O and F, is left out, so its count can be short.", "Energies are from the valence-band top, and states are counted down to −12 eV, or −17 for Rb 4p and Sb 5s. A shell may have gaps between its marks, so its centre is a mean and needn't be a level. Weight in a distant band can pull a mark far out, and the centre too.", "The shares of the highest filled and the lowest empty state are means over any states that are degenerate with them. Those within 0.3 eV can differ, since a flatter band nearby can outweigh that state.", "The rest of the states lies in shells that aren't named, such as most elements' outer s, or in no orbital, as between the atoms. At the lowest empty state it is so large that the named shells are a poor description. Most metals' empty p shells aren't projected on, so their neighbours' counts and shares take in part of that weight.", "These states are calculated without spin–orbit coupling, which would split Rb 4p and Sb 5p.", "The remaining notes are on the crystal's structure and ground state.", "The gap of a halide in r²SCAN is typically 25 to 35% too narrow, by our tests."], "values": {"filled_shells": {"Rb 4p": {"electrons_per_atom": 6.0, "centre_eV": -8.66, "lower_mark_eV": -8.8, "upper_mark_eV": -8.2}, "Sb 5s": {"electrons_per_atom": 1.7, "centre_eV": -5.39, "lower_mark_eV": -8.5, "upper_mark_eV": 0.0}, "Sb 5p": {"electrons_per_atom": 1.2, "centre_eV": -4.11, "lower_mark_eV": -4.9, "upper_mark_eV": -0.6}, "F 2p": {"electrons_per_atom": 5.7, "centre_eV": -3.04, "lower_mark_eV": -5.0, "upper_mark_eV": -1.9}}, "shares_within_0.3_eV_of_the_valence_band_top_percent": {"F 2p": 60, "Sb 5s": 27, "Sb 5p": 8, "the rest": 5}, "shares_within_0.3_eV_of_the_conduction_band_bottom_percent": {"Sb 5p": 48, "F 2p": 14, "Sb 5s": 3, "the rest": 36}, "shares_of_the_highest_filled_state_percent": {"F 2p": 60, "Sb 5s": 30, "Sb 5p": 9, "the rest": 2}, "shares_of_the_lowest_empty_state_percent": {"Sb 5p": 40, "F 2p": 14, "Sb 5s": 4, "the rest": 42}}, "structure": {"cell": {"a": 6.178, "c": 14.504}, "sites": [["Rb", "3a", 0, 0, 0], ["Na", "3a", 0, 0, 0.2337], ["Na", "3a", 0, 0, 0.7501], ["Sb", "3a", 0, 0, 0.5256], ["F", "9b", 0.0067, 0.3705, 0.4902], ["F", "9b", 0.1222, 0.7186, 0.2897]], "relaxed_in": "r²SCAN", "starting_structure": "a calculated one from the Alexandria database"}, "ground_state": {"method": "r²SCAN", "program": "our DFT code", "energy_above_hull_meV_per_atom": 41, "magnetic_order": "none"}, "notes_on_the_results": {"notes": ["The highest energy at which Rb 4p holds most of the states is −8.57 eV, and the next band begins 0.25 eV above that."]}, "run_times": {"this_property": ["Our DFT code, r²SCAN single point with density of states (10 atoms, 5×5×5 k-mesh, 11×11×11 k-mesh for the density of states): 28 s on 16 vCPUs (Intel Xeon)."]}}